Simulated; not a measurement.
{"material": "amorphous B₇₄N₂₆ at 2.911 g/cm³", "nominal_atomic_percent": {"B": 74.0, "N": 26.0}, "how_its_cells_were_made": "Learned potentials (NEPs) cooled 6 melts of about 100 atoms (starting temperature 3700 to 4400 K) at 8.2 to 37 K/ps, at the stated density. Of several coolings of each, the amorphous one of lowest energy was annealed by the learned potential PET-MAD. The amorphous ones were 6 from NEP89. VASP, in r²SCAN+rVV10 without spin, then relaxed each glass's atoms at 0 K. Springs hindered gas molecules from forming while it was hot. The density is an input. So fast a quench leaves far more dangling bonds than a real film has, and the composition may really crystallise or unmix.", "cell": "Number 4 of 6. One cell's values scatter about the glass's.", "atoms_in_the_cell": {"B": 74, "N": 26}, "structure": {"method": "A learned potential's quench, last relaxed in r²SCAN+rVV10 by our DFT code.", "cubic_cell_side_angstrom": 8.724, "positions_angstrom": {"B": [[0.29, 0.26, 0.83], [5.43, 3.88, 1.68], [1.18, 4.36, 1.02], [6.91, 5.9, 6.69], [4.48, 6.3, 1.32], [6.74, 5.05, 4.13], [5.16, 7.04, 4.26], [2.7, 6.64, 5.21], [0.64, 1.43, 6.59], [4.15, 4.72, 4.46], [4.97, 7.49, 6.94], [3.02, 8.58, 0.14], [3.48, 2.16, 7.29], [5.81, 0.33, 2.91], [1.9, 1.06, 0.89], [4.8, 1.52, 8.61], [3.51, 2.26, 4.56], [2.78, 3.81, 1.14], [8.71, 4.68, 7.05], [8.07, 1.99, 2.18], [3.33, 8.68, 3.69], [0.65, 5.96, 1.73], [2.09, 6.03, 8.23], [0.31, 8.6, 7.83], [7.7, 1.04, 4.61], [7.91, 6.06, 0.84], [1.71, 3.55, 5.64], [4.75, 8.61, 8.41], [3.33, 5.15, 5.93], [5.34, 0.61, 5.33], [0.38, 5.43, 4.34], [6.46, 7.76, 8.25], [8.12, 3.62, 1.77], [3.33, 2.11, 0.42], [2.13, 3.67, 3.06], [5.83, 2.66, 3.92], [8.17, 3.21, 3.34], [2.65, 2.33, 1.86], [2.5, 6.36, 3.32], [2.93, 0.75, 6.11], [2.74, 6.99, 0.87], [1.33, 8.42, 2.09], [7.27, 7.55, 5.95], [3.37, 5.39, 0.48], [7.62, 7.36, 3.5], [4.56, 3.01, 6.24], [3.94, 4.82, 2.01], [0.72, 1.66, 8.37], [0.95, 8.16, 4.66], [7.72, 1.28, 0.73], [6.53, 1.94, 8.41], [3.01, 6.63, 6.86], [8.05, 2.8, 0.2], [0.54, 5.41, 8.51], [4.19, 1.73, 1.98], [8.24, 7.58, 1.83], [1.3, 1.44, 4.15], [6.41, 1.44, 1.82], [6.63, 3.64, 8.01], [7.02, 1.11, 6.95], [2.97, 3.76, 6.82], [3.43, 8.29, 7.21], [1.68, 2.72, 7.21], [5.01, 5.51, 8.5], [3.48, 5.14, 7.59], [0.64, 4.43, 2.72], [6.93, 4.78, 1.39], [5.89, 7.02, 1.81], [0.64, 3.61, 8.31], [5.51, 5.4, 2.44], [5.48, 1.89, 7.04], [1.87, 7.67, 7.85], [4.22, 8.0, 1.28], [7.76, 3.45, 5.66]], "N": [[7.03, 3.6, 4.28], [4.26, 0.29, 2.48], [5.36, 5.53, 4.02], [7.02, 7.33, 0.87], [1.84, 6.9, 2.04], [0.42, 4.34, 5.57], [7.17, 4.4, 6.8], [5.47, 2.57, 2.35], [8.1, 8.24, 4.72], [1.75, 0.16, 3.46], [7.77, 5.95, 4.05], [4.59, 3.22, 4.7], [5.82, 6.39, 7.57], [8.62, 1.77, 3.62], [6.19, 1.19, 4.25], [3.83, 0.86, 4.85], [5.63, 7.83, 5.6], [1.43, 6.56, 4.5], [2.14, 2.73, 4.36], [5.82, 4.34, 0.27], [3.59, 7.23, 4.1], [1.44, 0.66, 5.58], [7.95, 1.86, 5.99], [7.49, 8.4, 7.24], [6.1, 7.62, 3.19], [3.11, 4.88, 3.28]]}}, "density": {"method": "It's an input.", "g_per_cm3": 2.91}, "pressure": {"method": "The static pressure at that density, in r²SCAN+rVV10 by our DFT code.", "known_error": "It was within 1.5 GPa of VASP's in 19 films. It depends on the quench, and isn't a prediction of a deposited film's stress.", "gpa": 5.7}, "thermal_conductivity": {"method": "Calculated by the harmonic theory of Allen and Feldman, in r²SCAN+rVV10 without spin, by our plane-wave PAW DFT code. That relaxed the cell's atoms again at its volume, to 0.003 eV/Å, and found its force constants by perturbation theory, at 500 eV and the k-point (¼, ¼, ¼). They were interpolated to 4×4×4 wavevectors, with the long-ranged forces of the Born charges. A mode's diffusivity sums its couplings to the others by the heat flux, and we gave that sum's delta function a Gaussian's standard deviation of 2.4 meV, which is four spacings of the lower half of the modes. The modes have Bose–Einstein statistics, and the structure is frozen at every temperature. Anharmonicity, the long free paths of sound waves, any electrons' heat and a film's interfaces are left out.", "known_error": "It failed its check, and can read far too low. For 17 films of silicon nitride, silicon and carbon at room temperature, it gave a median 0.7 of the measured value, and 0.4 to 1.0 for eight in ten. It told them apart no better than one constant does. Hydrogenated silicon came out at a third of the measured value, and a bulk diamond-like carbon at under a tenth. Three carbon films read 0.8 to 1.5 at room temperature, and 0.4 to 0.9 at 100 K.", "cautions": ["Some of these results are doubtful; see the notes after them."], "at_300_k_w_per_m_k": 2.1, "along_x_y_and_z_at_300_k_w_per_m_k": [2.23, 2.17, 1.89], "by_temperature_w_per_m_k": {"100 K": 0.506, "150 K": 0.959, "200 K": 1.4, "250 K": 1.79, "300 K": 2.1, "400 K": 2.54, "500 K": 2.82, "600 K": 3.0}, "notes_on_the_results": {"cautions": ["In this cell, halving or doubling the Gaussian changes the value at 300 K by 15%.", "In this cell, halving or doubling the Gaussian changes the value at 100 K by 45%."]}}, "dielectric_response": {"method": "Perturbation theory in r²SCAN+rVV10 by our DFT code, on a shifted 2×2×2 mesh, with the ions' part from the harmonic modes at Γ. One soft mode can dominate that part in a cell.", "known_error": "These weren't checked against measurements, and defect levels in a quenched cell's gap can inflate them. In 16 cells the electronic constant was a median 7% above that of a method in VASP, and the static one 11%. In this cell, the program warned that the k-points may be too few for this response.", "electronic_dielectric_constant": 15.2, "static_dielectric_constant": 22.0, "mean_born_charges_e": {"B": 0.85, "N": -2.42}}, "run_times": ["r²SCAN+rVV10 relaxation, perturbation theory with a field and Allen–Feldman sums in our DFT code (100 atoms): 403 s on 16 vCPUs (AMD EPYC)."]}